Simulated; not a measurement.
{"formula": "Pt2InSi2", "space_group": "C2/m", "property": "relaxed structure and formation energy", "method": {"name": "r²SCAN", "program": "our DFT code", "known_error": "On alloys and other crystals with few anions or none in our tests, it missed measured formation enthalpies by 0.05 eV per atom and volumes by 1.5% on average. Its competing phases and elements may have used any of our builds. Put on one zero, their energies agreed within 0.13 meV per atom in nine of ten, but about one magnetic run in fifty ended in another state."}, "notes": ["A learned potential took the relaxation's first steps, and DFT finished it. No distortion of lower symmetry was looked for, except any that an order of spins or orbitals brings, so the crystal may be unstable against one.", "The values with spin–orbit coupling rest on a further run, with no atom moved. All the others leave it out. In our tests on six compounds, our DFT code and VASP differed by 0.01 eV per atom on average in the coupling's effect on the formation energy.", "The hull is built from a list of measured and predicted phases of these elements, in the same method. Most of those were relaxed by a learned potential and then loosely by DFT, which in a few left the potential's cell as it was.", "In our tests the cohesive energies of 22 transition metals missed by 0.4 eV per atom on average, and a compound carries its elements' errors in proportion.", "The states at the Fermi level are averaged over about 0.1 eV.", "The formation energy is relative to fcc Pt, tetragonal In and diamond Si.", "Our list of phases has no other structure of this formula, so none was compared."], "values": {"formation_energy_eV_per_atom": -0.523, "energy_above_hull_meV_per_atom": 73, "cohesive_energy_eV_per_atom": 5.14, "band_gap_eV": 0.0, "states_at_fermi_level_per_eV_per_atom": 0.23, "unenhanced_sommerfeld_coefficient_mJ_per_K2_per_mol_of_atoms": 0.53, "density_g_per_cm3": 10.87, "volume_Å3_per_atom": 17.14, "magnetic_order": "none", "formation_energy_with_spin_orbit_eV_per_atom": -0.502, "band_gap_with_spin_orbit_eV": 0.0, "states_at_fermi_level_with_spin_orbit_per_eV_per_atom": 0.23, "dimensions_of_bonding": 3, "is_polar": false, "nearest_neighbours_Å": {"Si–Si": 2.42, "Pt–Si": 2.45, "Pt–In": 2.8}, "neighbours": {"Pt": "4 Si (2 at 2.45 and 2 at 2.53 Å), 4 In (2 at 2.80 and 2 at 3.53 Å) and 3 Pt (1 at 2.85 and 2 at 2.88 Å)", "In": "8 Pt (4 at 2.80 and 4 at 3.53 Å) and 6 Si (2 at 3.01, 2 at 3.12 and 2 at 3.35 Å)", "Si": "2 Si at 2.42 and 2.83 Å, 4 Pt (2 at 2.45 and 2 at 2.53 Å) and 2 In at 3.01 and 3.12 Å"}, "lowest_mixture_of_other_formulas": [{"formula": "PtSi", "space_group": "Pnma", "share_of_atoms": 0.6, "formation_energy_eV_per_atom": -0.69, "structure_is_from": "the Materials Project"}, {"formula": "PtIn2", "space_group": "Fm-3m", "share_of_atoms": 0.3, "formation_energy_eV_per_atom": -0.608, "structure_is_from": "the Materials Project"}, {"formula": "Si", "share_of_atoms": 0.1}], "energy_above_that_mixture_meV_per_atom": 73}, "structure": {"cell": {"a": 5.637, "b": 6.845, "c": 4.819, "beta": 112.81}, "sites": [["Pt", "4g", 0, 0.2082, 0], ["In", "2c", 0, 0, 0.5], ["Si", "4i", 0.3994, 0, 0.2274]], "relaxed_in": "r²SCAN", "before_relaxation": {"source": "a calculated one from the Alexandria database", "space_group": "C2/m", "cell": {"a": 5.671, "b": 6.895, "c": 4.894, "beta": 114.14}, "sites": [["Pt", "4g", 0, 0.2092, 0], ["In", "2c", 0, 0, 0.5], ["Si", "4i", 0.4019, 0, 0.229]]}}, "notes_on_the_results": {"notes": ["No lower state came from starting with parallel spins."]}, "run_times": {"relaxation_and_ground_state": ["The learned potential PET-MAD, first guess at the structure, which DFT may not use (5 atoms): 13 s on 4 vCPUs (AMD EPYC).", "Our DFT code, r²SCAN single point, 5 runs (5 atoms): from 7 s (96 k-points, spin-polarised) to 15 s (1,089 k-points) on 4 vCPUs (AMD EPYC), summing to 53 s.", "Our DFT code, r²SCAN relaxation, 2 runs (5 atoms): 9 s (420 k-points, 6 steps) and 13 s (1,089 k-points, 4 steps) on 16 vCPUs (AMD EPYC).", "Our DFT code, r²SCAN single point with band energies (5 atoms, 504 k-points, bands at 698 k-points): 7 s on 16 vCPUs (AMD EPYC).", "Our DFT code, r²SCAN single point with density of states (5 atoms, 245 k-points, 1,960-point k-mesh for the density of states): 9 s on 16 vCPUs (AMD EPYC).", "Our DFT code, r²SCAN+SOC single point with density of states (5 atoms, 245 k-points, 1,960-point k-mesh for the density of states): 20 s on 16 vCPUs (AMD EPYC).", "Together these used 20 vCPU-minutes."]}}